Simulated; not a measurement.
{"formula": "SrNi2Pt3", "space_group": "P6/mmm", "property": "magnetocrystalline anisotropy and orbital moments", "method": {"name": "r²SCAN with spin–orbit coupling, in the projected form, by second variation, summed by tetrahedra", "program": "dft", "known_error": "On 20 ferromagnetic metals in our tests, given their measured structures and orders, it had the measured easy direction for 16 and the anisotropy constant within a factor of two for 10, but another order can reverse its sign. r²SCAN has no unique form for spins that can tilt. On 60 random magnets with small cells, in the DFT code but with smearing, older PAW data and coarser k-meshes, the spin–orbit part in its multicollinear form, which we trust less, differed from the projected form's by a median of 21%, and had the other sign for 6. In the projected form, second variation came within 10% of self-consistent runs for 56 of the 58 of those that had both."}, "notes": ["With so heavy an element, second variation can be a third off a self-consistent result.", "The anisotropy is for 0 K, and includes the dipolar energy. We haven't tested the orbital moments against measurements."], "caution": "The crystal's structure or ground state is in some doubt; see the notes after the results.", "values": {"anisotropy_constant_MJ_per_m3": -2.9, "anisotropy_energy_meV_per_magnetic_atom": -0.92, "easy_plane_at_right_angles_to": "c", "direction_is_clear_of_the_k_point_error": true, "orbital_moments_μB": {"spins along c": {"Ni": 0.023}, "spins along a": {"Ni": 0.02}}}, "structure": {"cell": {"a": 5.394, "c": 4.026}, "sites": [["Sr", "1a", 0, 0, 0], ["Ni", "2c", "1/3", "2/3", 0], ["Pt", "3g", 0.5, 0, 0.5]], "relaxed_in": "r²SCAN", "starting_structure": "a calculated one from the Alexandria database"}, "ground_state": {"method": "r²SCAN", "program": "dft", "energy_above_hull_meV_per_atom": 23, "magnetic_order": "antiferromagnetic"}, "notes_on_the_results": {"notes": ["In the calculated order, spins are parallel out to 3.11 Å, and opposed in all of the Ni–Ni pairs at 4.03 Å and in all at 5.09 Å. The real crystal's pattern can be another.", "Spin–orbit coupling is added to the collinear state by second variation. In r²SCAN the spin moments within atomic spheres are Ni ±0.61 μB.", "The spins lie in the plane at right angles to c. Along c they cost 0.92 meV per magnetic atom more, so K = −2.90 MJ/m³, to within about 0.16 from the k-points and how they are summed.", "In meV per magnetic atom, the energy along a less that along c is made of −0.88 from spin–orbit coupling in second variation with smearing, −0.03 from removing the smearing and +0.00 from the dipolar fields between the atoms (without a sample's shape). Half the change in each element's spin–orbit energy is Sr +0.01, Ni +0.08, Pt −0.91. That splits what two elements cause together equally between them, and would add up to the first part if second order were exact.", "Orbital moments are means over a site's atoms, projected on orthogonalised (Löwdin) atomic orbitals, in second variation, and positive where parallel to the atom's spin.", "The dipolar part is summed over the spin density of the run without spin–orbit coupling. It leaves out each atom's field on itself, taking an atom to be all the points that lie nearest to it.", "In its projected form, r²SCAN sees the spin density only along the direction that is being tested, so a tilt of the spins away from that direction has no exchange field.", "The finest k-mesh has 1,960 points. The directions' energies are summed on it by tetrahedra, which have no smearing but converge more slowly with the k-mesh. The density, the spin and orbital moments and the elements' shares have a Gaussian smearing of 0.1 eV. The PAW data and the cutoff, of 627 eV, are the defaults of the DFT code.", "The remaining notes are on the crystal's structure and ground state.", "Only some starts reach its moments, and DFT often gives such a metal moments that the real one lacks, so this one's may not be real."]}, "run_times": {"this_property": ["r²SCAN single point (12 atoms, 245 k-points, spin-polarised): 1.9 min on 4 vCPUs (Intel Xeon).", "NumPy and SciPy, dipolar sum over the spin density: 25 s on 4 vCPUs (Intel Xeon).", "r²SCAN single point with force-theorem magnetic anisotropy, continued from the converged state (12 atoms, 245 k-points, 1,960-point k-mesh for the non-self-consistent bands, spin-polarised): 9.6 min on 4 vCPUs (Intel Xeon).", "Together these used 47 vCPU-minutes."]}}